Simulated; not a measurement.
{"formula": "BaAg2CrS4", "space_group": "I222", "property": "magnetic ordering temperature, exchange couplings and magnons", "method": {"name": "r²SCAN fit to collinear orders' energies, with a classical Monte Carlo", "program": "The DFT code and UppASD 6.0.2", "known_error": "On insulators in our tests, it came within a quarter of the measured ordering temperature for 8 of 17, and was mostly too high."}, "notes": ["These values belong to the calculated collinear order, which may well not be the real one, and another order would have others.", "The couplings are from the energies of collinear orders, with the relaxed crystal held. 14 runs were made, in cells of up to 32 atoms. The k-meshes have 24 to 50 points.", "The Curie–Weiss temperature is much rougher than an ordering temperature, and can have the wrong sign where couplings compete.", "A coupling's neighbours are the number of such pairs that an atom of its first site has, on average.", "With the same couplings, quantum spins S would have mean-field and Curie–Weiss temperatures (S + 1)/S times as large as these classical ones.", "For Cr, Mn, Fe and Ni, r²SCAN's couplings are about 1.2 to 2.2 times too strong (judging by Alaei et al., arXiv:2504.15764). Classical spins order too low, which partly hides that in the temperature.", "The remaining notes are on the crystal's structure and ground state.", "r²SCAN can choose the wrong magnetic order, or give one to a crystal that really has none."], "caution": "Some of these results are doubtful; see the notes after them.", "values": {"curie_temperature_K": 8.4, "mean_field_temperature_K": 11, "curie_weiss_temperature_K": 11, "model_keeps_the_order": true, "magnon_bandwidth_meV": 5.0, "spin_wave_stiffness_meV_Å2": 16, "exchange_stiffness_pJ_per_m": 0.07, "mean_spins_with_what_they_induce_μB": {"Cr": 2.0}, "chief_couplings": [{"pair": "Cr–Cr", "distance_Å": 6.3, "neighbours": 8, "J_meV": 0.3}, {"pair": "Cr–Cr", "distance_Å": 7.08, "neighbours": 2, "J_meV": 0.44}, {"pair": "Cr–Cr", "distance_Å": 8.1, "neighbours": 2, "J_meV": -0.17}]}, "structure": {"cell": {"a": 6.543, "b": 7.079, "c": 8.098}, "sites": [["Ag", "4i", 0, 0, 0.3138], ["Ba", "2b", 0.5, 0, 0], ["Cr", "2d", 0, 0.5, 0], ["S", "8k", 0.1844, 0.3134, 0.1577]], "relaxed_in": "r²SCAN", "starting_structure": "a calculated one from the Open Quantum Materials Database"}, "ground_state": {"method": "r²SCAN", "program": "dft", "energy_above_hull_meV_per_atom": 73, "magnetic_order": "ferromagnetic", "kind_of_order_is_decided_in_this_method": false}, "notes_on_the_results": {"notes": ["They are fitted to E = −Σ J e·e over pairs of unit vectors, so a positive J favours parallel spins. There are 4 couplings, out to 8.1 Å, which take in those of longer bonds. Of the couplings, 1 is too small to tell from none, and taken as none. The fit misses the energies by 0.13 meV per spin, where those energies span 2.6 meV per spin. So large a misfit could hide weak couplings that matter, so the results are rough.", "All of one atom's couplings add up to: Cr +2.96 meV.", "In the model this order is stable against every small turn, so no spiral, canting or other order lies lower.", "The magnons are from linear spin-wave theory without anisotropy. Their stiffness is the geometric mean of three principal values that run from 8.5 to 37 meV Å².", "The remaining notes are on the crystal's structure and ground state.", "The magnetic order is undecided, since the lowest states are too close to rank with confidence.", "Calculated moments can open a gap as narrow as this crystal's in one that is really a metal, as r²SCAN's do in TaSe₂, though a real gap may also be wider."]}, "run_times": {"this_property": ["r²SCAN single point, 12 runs (spin-polarised): from 13 s (16 atoms, 48 k-points) to 30 s (32 atoms, 3×3×3 k-mesh) on 16 vCPUs (AMD EPYC), summing to 3.8 min.", "r²SCAN single point, 2 runs (16 atoms, 48 k-points, spin-polarised): 35 to 39 s each on 4 vCPUs (AMD EPYC).", "UppASD, classical Heisenberg Monte Carlo temperature scan with the model's ground state and spin waves (1 spin and 6 couplings per cell, supercells of some thousands of spins): 32 s on 16 vCPUs (AMD EPYC).", "Together these used 74 vCPU-minutes."]}}